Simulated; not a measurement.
{"formula": "Rb2NaCdF6", "space_group": "Fm-3m", "property": "magnetic ground state among collinear orders", "method": {"name": "r²SCAN", "program": "dft", "known_error": "On oxides and halides that come out as metals without a U in our tests, it told rightly whether a magnet has a net moment or is an antiferromagnet in 25 of 44, and gave moments to 32 of 38 that have no magnetic order. Its competing phases and elements may have used any of our builds. Put on one zero, their energies agreed within 0.13 meV per atom in nine of ten, but about one magnetic run in fifty ended in another state."}, "notes": ["The moments are spins alone, and a site's is that within a sphere whose radius is about 0.4 of its atom's shortest bond.", "Without a U, r²SCAN can turn an insulating oxide or halide with moments into a metal.", "r²SCAN can give a metal moments that are too large, or that the real one lacks, and can choose the wrong order."], "caution": "Some of these results are doubtful; see the notes after them.", "values": {"magnetic_order": "ferromagnetic", "kind_of_order_is_decided_in_this_method": true, "net_moment_μB_per_formula_unit": 1.0, "magnetisation_T": 0.071, "site_moments_μB": {"Cd": 0.21, "F": 0.14}, "spin_polarisation_at_fermi_level_percent": -100, "whole_band_gap_of_the_insulating_spin_eV": 6.62, "list_of_orders": [{"order": "parallel spins", "energy_meV_per_magnetic_atom": 0}, {"order": "spins opposed in 1/4 of the Cd–Cd pairs at 6.15 Å", "energy_meV_per_magnetic_atom": 9.8}, {"order": "spins opposed in half of the Cd–Cd pairs at 6.15 Å", "energy_meV_per_magnetic_atom": 17.6}, {"order": "spins opposed in 2/3 of the Cd–Cd pairs at 6.15 Å", "energy_meV_per_magnetic_atom": 36}]}, "structure": {"cell": {"a": 8.696}, "sites": [["Rb", "8c", 0.25, 0.25, 0.25], ["Na", "4a", 0, 0, 0], ["Cd", "4b", 0.5, 0.5, 0.5], ["F", "24e", 0.2558, 0, 0]], "relaxed_in": "r²SCAN", "starting_structure": "a calculated one from the Alexandria database"}, "ground_state": {"method": "r²SCAN", "program": "dft", "energy_above_hull_meV_per_atom": 2}, "notes_on_the_results": {"notes": ["By their coarse meshes of k-points, the list's energies can be several meV off.", "The polarisation is averaged over about 0.1 eV, and is negative since it favours the minority spin.", "This is the lowest state found from nine collinear starts. The list's distances and energies, per Cd, are from rougher runs with fewer k-points, on the structure relaxed from parallel spins. With the full k-points, and relaxed only where that promised a gain, the best other state of short period (spins opposed in half of the pairs at 6.15 Å) lies 16.8 meV per Cd higher. An order that turns over less often, as with two layers up and two down, or unevenly, as with one spin in four, lies closer to parallel spins, at +9.4 meV per Cd with the full k-points, but isn't counted as the best other state. The list leaves out the state without moments, which lies at +148.", "The Cd ions lie on a symmetry axis and, by a rough count from the net moment, may have their d level partly filled. Uniform strains that split it led to no clearly lower state, but no run started from a Jahn–Teller distortion that alternates from ion to ion. So r²SCAN could have missed a gap that needs such a distortion, or an order of the orbitals or charges.", "It is a half-metal, with its gap in the majority spin."]}}